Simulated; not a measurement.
{"material": "amorphous Zr₂Al₂O₇", "defect": "Pb in place of Al", "method": "These results are calculated by density functional theory, in the hybrid HSE06 unless a key names another functional. The film is modelled by 6 periodic cells, with no surface, which were chosen from 8 for a low energy and a wide gap. First the learned potential PET-MAD-S 1.6 quenched them from the melt at about 60 K/ps, with springs to keep hot anions from pairing. r²SCAN then aged each by keeping whichever of over 100 local disturbances lowered it, and r²SCAN+rVV10 relaxed it to zero stress. Plain r²SCAN then relaxed its atoms once more. Each site is a random Al atom of a cell. The film only relaxes about the defect, and isn't melted or annealed with it, so an impurity that was there during growth may be bonded otherwise. Our plane-wave PAW DFT code relaxed each charge at fixed volume and spin, first in r²SCAN (500 eV) from distorted starts and from the neighbouring charges' structures, and then in HSE06 (450 eV) from the best of those, at Γ. Spin–orbit coupling and zero-point motion are left out. Charged cells have Kumagai and Oba's correction, and vertical levels that of Gake et al., both in our own code, with the film's dielectric constants from perturbation theory in r²SCAN, at Γ in one to three of its cells.", "known_error": "In our tests, mostly on vacancies, H and main-group guests in oxides and nitrides, a site's thermodynamic level in HSE06 moved by 0.05 eV in VASP at the same structures (root mean square), by 0.2 in a cell four times as large, and by 0.2 with 60% more starts, which moved a mean of six sites by 0.1. Most hardly moved, and a few by 1 eV or more. Those starts moved HSE06's vertical levels by 0.4 eV, and formation energies in both HSE06 and r²SCAN by 0.2, apart from two sites in Si₃N₄. Where we compared them, HSE06's gaps of such cells lay from about 1.5 eV under measured ones (SiO₂ and AlN) to about 1 over (Nb₂O₅), so whether a level near an edge is in a real film's gap isn't settled.", "check_against_measurements": "In HSE06, eleven vertical levels in amorphous oxides were 0.9 eV from measured absorption, photoemission and detrapping energies (root mean square), which misses our bar of 0.6, though an absorption also has the attraction that these leave out. The error in a change was 1.2 eV, against 2.1 for predicting none. HSE06's thermodynamic levels in two silicate glasses failed against redox potentials in melts: under 80% of pairs were in order, and changes were worse than predicting none. A melt compensates each charge and these cells don't, and the errors follow the defect's charge, by about 1 eV for each unit.", "definitions": "A level is the Fermi level at which two relaxed charges are equal in energy, whatever barrier lies between them. A vertical level keeps the atoms of its first charge, and has no attraction between electron and hole. Each method's edges are its own highest filled and lowest empty levels of the same cell with nothing added. They can be tail states, and they and the film's own traps can lie on the miscoordinated atoms that a fast quench leaves. U is the level at which a charge gains an electron less that at which it loses one. It is given only at sites where every carrier is on or beside the defect, and the spin on the Pb changes in both steps with no bond between anions made or broken, so its mean needn't be the difference of the mean levels. A carrier counts as spread if under about half of it lies in a sphere of 15 atoms' volume. So small a cell can't hold a shallow, hydrogen-like state. A state with no unpaired electron is spin-restricted. Each method has its own state of each charge, which is the lowest that it found, except that one with a spread carrier has to be 0.7 eV lower to count, and one with a carrier trapped elsewhere 0.5 eV. Charges that weren't tried can be lower, as the film itself can trap further carriers. A bond is any contact within 0.45 Å of the covalent radii's sum that no third atom bridges at over 80°. Formation energies have the Fermi level at the method's own valence edge, and exchange atoms with fcc Pb and fcc Al. They leave out what the glass itself gained, where undoing the defect shows a gain. If the Pb held all the change, its formal valence would be the charge plus 3. An atom's spin or share is that in its Voronoi cell.", "charges_tried": ["+1", "0", "−1"], "site": "4 of 6", "place_angstrom": [0.63, 0.97, 4.49], "bonds_of_the_Al_that_was_there_in_r2scan": "O at 1.83, O at 1.84, O at 1.88, O at 1.90, O at 1.96, O at 2.14 Å", "the_host_cells_atoms_by_number_of_bonds_in_r2scan": {"Al": {"4": 10, "5": 8, "6": 2}, "O": {"2": 2, "3": 54, "4": 13, "5": 1}, "Zr": {"5": 1, "6": 8, "7": 10, "8": 1}}, "structure_before_relaxing_made_from_the_r2scan_host": {"lattice_angstrom": [[10.825, 0.363, -0.146], [0.36, 10.8, 0.11], [-0.147, 0.114, 10.931]], "positions_angstrom": {"Al1": [8.62, 1.6, 8.9], "Al2": [7.58, 10.21, 0.3], "Al3": [9.9, 3.07, 6.56], "Al4": [7.28, 7.01, 9.49], "Al5": [2.55, 7.29, 1.94], "Al6": [4.23, 2.61, 1.33], "Al7": [7.4, 5.77, 1.21], "Al8": [0.47, 0.32, 7.69], "Al9": [3.41, 1.1, 4.15], "Al10": [5.43, 6.5, 3.53], "Al11": [4.3, 4.5, 7.26], "Al12": [2.96, 9.18, 3.81], "Al13": [6.0, 3.12, 3.83], "Al14": [-0.04, 1.85, 0.77], "Al15": [7.26, 8.46, 2.86], "Al16": [5.66, 9.37, 5.38], "Al17": [8.4, 4.58, 8.65], "Al18": [2.14, 2.72, 6.81], "Al19": [8.94, 8.15, 7.1], "O20": [10.21, 2.54, 4.97], "O21": [6.53, 9.32, 1.5], "O22": [3.67, 8.76, 9.24], "O23": [0.43, 10.71, 1.55], "O24": [4.21, 10.71, 0.08], "O25": [4.81, 0.51, 8.17], "O26": [4.79, 2.16, 4.75], "O27": [2.15, 1.82, 5.27], "O28": [8.53, 4.0, 7.0], "O29": [3.69, 6.69, 3.3], "O30": [4.61, 6.11, 6.29], "O31": [0.76, 6.1, 5.64], "O32": [2.18, 10.78, 3.63], "O33": [6.29, 4.76, 0.22], "O34": [-0.23, 4.74, 3.29], "O35": [3.4, 4.2, 1.33], "O36": [8.05, 9.9, 3.7], "O37": [4.32, 10.17, 4.61], "O38": [8.63, 4.89, 4.64], "O39": [10.26, 11.22, 3.91], "O40": [4.17, 5.38, 8.77], "O41": [3.5, 7.03, 0.4], "O42": [6.34, 9.62, 10.0], "O43": [1.32, 6.0, 1.52], "O44": [7.97, 8.26, 8.53], "O45": [9.11, 2.29, 1.45], "O46": [7.23, 1.41, 7.67], "O47": [8.36, 7.0, 5.92], "O48": [5.66, 8.69, 7.03], "O49": [9.15, 9.68, 1.04], "O50": [2.59, 8.17, 5.22], "O51": [3.8, 2.76, 7.63], "O52": [1.46, 5.86, 9.66], "O53": [1.82, 1.6, 0.18], "O54": [6.36, 6.85, 2.08], "O55": [3.65, 8.99, 2.11], "O56": [10.57, 7.65, 7.48], "O57": [10.7, 8.15, 10.39], "O58": [1.82, 1.35, 8.07], "O59": [0.53, 3.49, 7.22], "O60": [8.59, 10.71, 9.57], "O61": [8.31, 6.47, 10.85], "O62": [1.35, 8.34, 2.83], "O63": [5.57, 7.18, 9.95], "O64": [4.28, 2.88, 10.47], "O65": [8.04, 4.44, 2.07], "O66": [5.87, 3.84, 6.74], "O67": [10.41, 8.63, 4.76], "O68": [6.79, 1.08, 0.3], "O69": [8.05, 3.19, 9.64], "O70": [8.78, 9.86, 6.69], "O71": [3.44, 1.49, 2.39], "O72": [2.33, 7.25, 7.62], "O73": [7.53, 2.31, 4.31], "O74": [1.0, 10.54, 6.13], "O75": [5.95, 4.93, 4.22], "O76": [0.12, 3.72, 0.63], "O77": [2.59, 4.58, 6.71], "O78": [10.08, 1.5, 10.01], "O79": [9.78, 1.59, 7.48], "O80": [2.48, 4.45, 4.0], "O81": [8.9, 7.62, 2.83], "O82": [6.11, 8.03, 4.27], "O83": [0.55, 2.24, 2.78], "O84": [1.88, 9.37, 0.04], "O85": [9.94, 5.39, 8.88], "O86": [7.17, 5.76, 8.25], "O87": [0.75, 9.53, 8.53], "O88": [5.77, 2.88, 2.13], "O89": [6.55, 10.82, 5.9], "Zr90": [4.49, 7.41, 8.03], "Zr91": [0.79, 5.48, 7.75], "Zr92": [1.76, 7.99, 9.61], "Zr93": [8.18, 0.37, 4.97], "Zr94": [7.35, 2.85, 0.66], "Zr95": [2.52, 10.81, 1.46], "Zr96": [4.41, 5.19, -0.19], "Zr97": [9.41, 3.4, 3.21], "Zr98": [10.46, 10.26, 10.58], "Zr99": [5.48, 1.82, 6.74], "Zr100": [9.79, 6.57, 4.32], "Zr101": [1.53, 4.06, 2.33], "Zr102": [7.21, 5.27, 6.0], "Zr103": [2.76, 5.99, 5.14], "Zr104": [10.26, 9.55, 2.82], "Zr105": [10.56, 6.12, 10.76], "Zr106": [4.77, 8.91, 11.19], "Zr107": [3.39, 1.39, 9.45], "Zr108": [0.95, 8.51, 6.37], "Zr109": [7.04, 10.16, 8.16], "Pb110": [0.63, 0.97, 4.49]}}, "gap_in_hse06_ev": 5.17, "gap_in_r2scan_ev": 4.0, "levels": [{"charges": "+1/0", "above_valence_edge_in_hse06_ev": 3.01, "below_conduction_edge_in_hse06_ev": 2.16, "above_valence_edge_in_r2scan_ev": 2.17}, {"charges": "0/−1", "above_valence_edge_in_hse06_ev": 2.27, "below_conduction_edge_in_hse06_ev": 2.9, "above_valence_edge_in_r2scan_ev": 1.49}, {"charges": "+1/−1", "above_valence_edge_in_hse06_ev": 2.64, "below_conduction_edge_in_hse06_ev": 2.53, "above_valence_edge_in_r2scan_ev": 1.83}], "vertical_levels": [{"from_charge": "+1", "to_charge": "0", "above_valence_edge_in_hse06_ev": 4.47, "below_conduction_edge_in_hse06_ev": 0.7}, {"from_charge": "0", "to_charge": "+1", "above_valence_edge_in_hse06_ev": 1.51, "below_conduction_edge_in_hse06_ev": 3.66}, {"from_charge": "0", "to_charge": "−1", "above_valence_edge_in_hse06_ev": 3.74, "below_conduction_edge_in_hse06_ev": 1.44}, {"from_charge": "−1", "to_charge": "0", "above_valence_edge_in_hse06_ev": 0.84, "below_conduction_edge_in_hse06_ev": 4.34}], "u_by_charge_in_hse06_ev": {"0": -0.75}, "states_in_hse06": [{"charge": "+1", "unpaired_electrons": 0, "lowest_of_the_charges_tried_at_fermi_levels": "below 2.64 eV", "formation_energy_in_r2scan_ev": 5.53, "correction_included_in_hse06_ev": 0.35, "bonds_of_the_added_Pb": "O at 2.04, O at 2.06, O at 2.13, O at 2.16, O at 2.16, O at 2.17 Å", "unpaired_electrons_tried_in_either_method": [0], "starts": {"HSE06": 1, "r²SCAN": 7}, "largest_force_ev_per_angstrom": 0.027, "relaxed_positions_of_atoms_that_moved_over_0.15_angstrom": {"Al9": [3.64, 1.09, 4.19], "Al12": [3.3, 9.1, 3.86], "Al15": [7.12, 8.42, 2.91], "Al16": [5.97, 9.39, 5.29], "O20": [10.03, 2.68, 4.97], "O25": [4.85, 0.57, 8.3], "O27": [2.37, 1.78, 5.36], "O32": [2.31, 10.56, 3.59], "O36": [7.44, 9.83, 4.09], "O37": [4.53, 10.16, 4.59], "O39": [10.0, 11.08, 3.91], "O62": [1.18, 8.19, 2.66], "O74": [1.02, 10.47, 6.28], "O81": [8.82, 7.75, 2.92], "O82": [5.99, 7.85, 4.27], "O89": [6.49, 10.93, 6.12], "Zr93": [8.01, 0.41, 5.03], "Zr97": [9.3, 3.53, 3.16], "Zr99": [5.49, 1.9, 6.87], "Zr104": [10.29, 9.41, 2.76]}}, {"charge": "0", "unpaired_electrons": 1, "carriers": "on or beside the defect", "formation_energy_in_r2scan_ev": 7.71, "bonds_of_the_added_Pb": "O at 2.16, O at 2.22, O at 2.24, O at 2.30, O at 2.32, O at 2.35 Å", "atoms_with_most_spin": [{"atom": "Pb110", "spin": 0.31}, {"atom": "O27", "spin": 0.14, "from_the_added_atom_angstrom": 2.2, "bonds": "Al at 1.79, Al at 1.89, Pb at 2.22 Å"}, {"atom": "O20", "spin": 0.13, "from_the_added_atom_angstrom": 2.2, "bonds": "Al at 1.71, Zr at 2.15, Pb at 2.24, Zr at 2.51 Å"}, {"atom": "O83", "spin": 0.11, "from_the_added_atom_angstrom": 2.3, "bonds": "Al at 1.98, Zr at 2.12, Zr at 2.29, Pb at 2.32 Å"}], "unpaired_electrons_tried_in_either_method": [1], "starts": {"HSE06": 2, "r²SCAN": 13}, "largest_force_ev_per_angstrom": 0.015, "relaxed_positions_of_atoms_that_moved_over_0.15_angstrom": {"Al5": [2.33, 7.59, 1.59], "Al7": [7.24, 5.69, 1.0], "Al8": [0.47, 0.36, 7.91], "Al9": [3.65, 0.87, 4.17], "Al10": [5.35, 6.38, 3.34], "Al12": [3.27, 8.84, 3.79], "Al15": [7.32, 8.58, 2.97], "Al16": [6.05, 9.32, 5.25], "O20": [9.68, 2.47, 5.0], "O21": [6.62, 9.07, 1.46], "O26": [4.92, 2.06, 4.75], "O27": [2.56, 1.7, 5.47], "O29": [3.69, 6.9, 3.48], "O32": [2.5, 10.54, 3.64], "O33": [6.38, 4.6, -0.11], "O36": [7.48, 9.89, 4.12], "O37": [4.61, 9.94, 4.5], "O38": [8.45, 5.0, 4.56], "O39": [9.92, 11.0, 3.9], "O41": [3.43, 6.99, 0.24], "O43": [1.18, 6.14, 1.4], "O48": [5.81, 8.62, 6.95], "O51": [3.82, 2.81, 7.79], "O52": [1.33, 5.84, 9.58], "O54": [5.78, 6.41, 1.63], "O55": [3.74, 8.89, 1.99], "O59": [0.51, 3.46, 7.01], "O68": [6.79, 0.98, 0.44], "O73": [7.46, 2.34, 4.05], "O74": [1.02, 10.43, 6.42], "O75": [5.8, 4.89, 4.2], "O81": [8.91, 7.76, 2.9], "O82": [6.26, 7.7, 4.13], "O83": [0.49, 2.44, 2.66], "O84": [1.82, 8.99, 0.37], "O87": [0.78, 9.67, 8.91], "O88": [5.66, 3.01, 2.04], "O89": [6.5, 10.89, 6.11], "Zr93": [8.06, 0.55, 5.06], "Zr97": [9.24, 3.51, 3.17], "Zr101": [1.43, 4.3, 2.27], "Zr102": [7.07, 5.37, 5.97], "Zr104": [10.37, 9.43, 2.81], "Zr105": [10.44, 6.14, 10.64]}}, {"charge": "−1", "unpaired_electrons": 0, "carriers": "on or beside the defect", "lowest_of_the_charges_tried_at_fermi_levels": "above 2.64 eV", "formation_energy_in_r2scan_ev": 9.19, "correction_included_in_hse06_ev": -0.17, "bonds_of_the_added_Pb": "O at 2.24, O at 2.38, O at 2.41, O at 2.43, O at 2.48, O at 2.53 Å", "unpaired_electrons_tried_in_either_method": [0, 2], "starts": {"HSE06": 1, "r²SCAN": 20}, "largest_force_ev_per_angstrom": 0.021, "relaxed_positions_of_atoms_that_moved_over_0.15_angstrom": {"Al5": [2.34, 7.59, 1.6], "Al6": [4.04, 2.64, 1.35], "Al7": [7.26, 5.69, 0.96], "Al8": [0.47, 0.36, 7.96], "Al9": [3.76, 0.83, 4.18], "Al10": [5.38, 6.39, 3.32], "Al11": [4.31, 4.55, 7.43], "Al12": [3.29, 8.84, 3.8], "Al13": [5.98, 3.17, 3.65], "Al15": [7.37, 8.59, 2.95], "Al16": [6.12, 9.32, 5.24], "Al18": [2.26, 2.69, 6.99], "O20": [9.48, 2.44, 5.04], "O21": [6.64, 9.05, 1.44], "O23": [0.54, 10.68, 1.66], "O26": [5.09, 2.01, 4.6], "O27": [3.06, 1.59, 5.79], "O29": [3.7, 6.87, 3.47], "O32": [2.54, 10.55, 3.7], "O33": [6.42, 4.61, -0.17], "O35": [3.24, 4.24, 1.26], "O36": [7.54, 9.9, 4.1], "O37": [4.67, 9.9, 4.45], "O38": [8.45, 4.98, 4.57], "O39": [10.04, 11.02, 3.97], "O40": [4.12, 5.5, 8.88], "O41": [3.44, 6.99, 0.25], "O43": [1.17, 6.17, 1.4], "O48": [5.82, 8.62, 6.93], "O50": [2.7, 8.11, 5.32], "O51": [3.83, 2.87, 7.95], "O52": [1.32, 5.85, 9.56], "O53": [1.89, 1.55, 0.31], "O54": [5.78, 6.38, 1.61], "O55": [3.75, 8.89, 2.01], "O58": [1.79, 1.45, 8.26], "O59": [0.52, 3.42, 6.98], "O65": [7.97, 4.51, 1.96], "O68": [6.76, 0.98, 0.47], "O73": [7.5, 2.31, 3.74], "O74": [1.09, 10.4, 6.5], "O76": [0.15, 3.82, 0.52], "O81": [8.94, 7.76, 2.89], "O82": [6.31, 7.7, 4.09], "O83": [0.46, 2.47, 2.6], "O84": [1.83, 8.98, 0.4], "O85": [9.85, 5.37, 8.76], "O87": [0.78, 9.68, 8.97], "O88": [5.61, 3.13, 1.96], "O89": [6.5, 10.9, 6.08], "Zr93": [8.11, 0.62, 5.03], "Zr95": [2.62, 10.74, 1.58], "Zr97": [9.25, 3.46, 3.14], "Zr99": [5.26, 1.84, 6.72], "Zr101": [1.4, 4.3, 2.26], "Zr102": [7.07, 5.35, 5.97], "Zr104": [10.41, 9.48, 2.85], "Zr105": [10.44, 6.17, 10.62], "Pb110": [0.84, 1.2, 4.64]}}]}